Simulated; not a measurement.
{"formula": "CaYAuSe3", "space_group": "Cmcm", "property": "relaxed structure and formation energy", "method": {"name": "r²SCAN", "program": "dft", "known_error": "On compounds other than oxides and halides in our tests, it missed measured formation enthalpies by 0.06 eV per atom and volumes by 1.6% on average. Its competing phases and elements may have used any of our builds. Put on one zero, their energies agreed within 0.13 meV per atom in nine of ten, but about one magnetic run in fifty ended in another state."}, "notes": ["A learned potential took the relaxation's first steps, and DFT finished it. No distortion of lower symmetry was looked for, except any that an order of spins or orbitals brings, so the crystal may be unstable against one.", "The values with spin–orbit coupling rest on a further run, with no atom moved. All the others leave it out.", "The hull is built from a list of measured and predicted phases of these elements, in the same method. Most of those were relaxed by a learned potential and then loosely by DFT, which in a few left the potential's cell as it was.", "In our tests the cohesive energies of 22 transition metals missed by 0.4 eV per atom on average, and a compound carries its elements' errors in proportion.", "A label such as Se1 counts that element's sites, in the structure's order.", "Our list of phases has no other structure of this formula, so none was compared.", "The gap in r²SCAN is typically 20 to 30% too narrow, by our tests."], "structure": {"cell": {"a": 4.037, "b": 13.502, "c": 10.702}, "sites": [["Ca", "4c", 0, 0.2357, 0.25], ["Y", "4a", 0, 0, 0], ["Au", "4c", 0, 0.5292, 0.25], ["Se", "4c", 0, 0.9002, 0.25], ["Se", "8f", 0, 0.3541, 0.5601]], "relaxed_in": "r²SCAN", "before_relaxation": {"source": "a calculated one from the Alexandria database", "space_group": "Cmcm", "cell": {"a": 4.054, "b": 13.567, "c": 10.744}, "sites": [["Ca", "4c", 0, 0.2347, 0.25], ["Y", "4a", 0, 0, 0], ["Au", "4c", 0, 0.5292, 0.25], ["Se", "4c", 0, 0.8995, 0.25], ["Se", "8f", 0, 0.3533, 0.559]]}}, "values": {"formation_energy_eV_per_atom": -1.616, "energy_above_hull_meV_per_atom": 97, "cohesive_energy_eV_per_atom": 4.48, "band_gap_eV": 1.5, "gap_is_direct": true, "least_direct_gap_eV": 1.5, "density_g_per_cm3": 6.41, "volume_Å3_per_atom": 24.31, "magnetic_order": "none", "formation_energy_with_spin_orbit_eV_per_atom": -1.614, "band_gap_with_spin_orbit_eV": 1.44, "least_direct_gap_with_spin_orbit_eV": 1.44, "dimensions_of_bonding": 3, "is_polar": false, "nearest_neighbours_Å": {"Au–Se": 2.57, "Y–Se": 2.89, "Ca–Se": 3.0}, "neighbours": {"Ca": "8 Se (2 at 3.00, 4 at 3.11 and 2 at 3.68 Å) and 2 Au at 3.44 Å", "Y": "6 Se (4 at 2.89 and 2 at 3.00 Å) and 4 Au at 3.37 Å [YSe₆ octahedron, angles 84 to 96°]", "Au": "4 Se (2 at 2.57 and 2 at 2.67 Å) and 4 Y at 3.37 Å [AuSe₄ tetrahedron, angles 98 to 114°]", "Se1": "2 Au at 2.67 Å (98° apart), 2 Y at 3.00 Å and 2 Ca at 3.00 Å", "Se2": "1 Au at 2.57 Å, 2 Y at 2.89 Å and 3 Ca (2 at 3.11 and 1 at 3.68 Å)"}, "lowest_mixture_of_other_formulas": [{"formula": "Y2Se3", "space_group": "Fddd", "share_of_atoms": 0.417, "formation_energy_eV_per_atom": -2.198, "structure_is_from": "the Materials Project"}, {"formula": "CaSe", "space_group": "Fm-3m", "share_of_atoms": 0.333, "formation_energy_eV_per_atom": -2.324, "structure_is_from": "the Materials Project"}, {"formula": "AuSe", "space_group": "C2/m", "share_of_atoms": 0.167, "formation_energy_eV_per_atom": -0.132, "structure_is_from": "the Materials Project"}, {"formula": "Au", "share_of_atoms": 0.083}], "energy_above_that_mixture_meV_per_atom": 97}, "notes_on_the_results": {"notes": ["Through its 8 Se, Ca shares faces with 2 Ca, edges with 4 Ca, 6 Y and 3 Au, and corners with 4 Y and 4 Au. Through its 6 Se, Y shares edges with 6 Ca, 2 Y and 4 Au, and corners with 4 Ca and 2 Y (Y–Se–Y 127°). Through its 4 Se, Au shares edges with 3 Ca and 4 Y, and corners with 4 Ca and 2 Au (Au–Se–Au 98°).", "The formation energy is relative to fcc Ca, hcp Y (ferromagnetic in r²SCAN, unlike the real metal; the moments lower that metal by about 40 meV per Y atom), fcc Au and trigonal Se.", "No moments survive from a start with parallel spins.", "The band gap is direct, at Γ."]}, "run_times": {"relaxation_and_ground_state": ["The learned potential PET-MAD, first guess at the structure, which DFT may not use (12 atoms): 8 s on 4 vCPUs (Intel Xeon).", "r²SCAN single point, 3 runs (12 atoms): from 17 s (24 k-points) to 38 s (144 k-points) on 4 vCPUs (Intel Xeon), summing to 91 s.", "r²SCAN relaxation (12 atoms, 48 k-points, 5 steps): 29 s on 4 vCPUs (Intel Xeon).", "r²SCAN single point with band energies (12 atoms, 48 k-points, bands at 66 k-points): 10 s on 16 vCPUs (Intel Xeon).", "r²SCAN single point with band energies (12 atoms, 48 k-points, bands at 16 k-points): 17 s on 4 vCPUs (Intel Xeon).", "r²SCAN+SOC single point with band energies (12 atoms, 24 k-points, bands at 11 k-points): 8 s on 16 vCPUs (AMD EPYC).", "Together these used 14 vCPU-minutes."]}}